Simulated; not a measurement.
{"material": "amorphous Al₀.₅Si₀.₅N₁.₁₇ on monolayer WSe₂", "family": "amorphous insulators on monolayer channels", "design": {"channel": "WSe2", "host": "Al", "guest": "Si", "share": 0.5, "nitrogen": 1}, "what": "one cell of amorphous Al₀.₅Si₀.₅N₁.₁₇", "formula": "Al30N70Si30", "method": "Quenched from the melt with the learned potential PET-MAD, which also gave the vibrations, and relaxed with its cell in r²SCAN (our DFT code). The gap with vibrations is from one snapshot, so its difference from the gap at rest is noisy. A gap is at Γ. It passes over one filled level for every 20 anions, and up to as many empty ones that are spread over fewer than ten atoms. The optical permittivity is from r²SCAN in VASP.", "check_against_measurements": {"summary": "This method failed its check, against 20 barriers for holes by photoemission on MoS₂ and WS₂ of one or more layers. A change of insulator was 1.31 eV off (root mean square), where 0.5 was allowed and predicting no change gives 1.28. The values were 1.0 eV off, and the worst, one each of TiO₂ and ZnO, 2.5 eV. Three changes of channel on silica were 0.95 eV off, against 0.57. Six conduction edges by internal photoemission were from 0.4 eV too low to 1.4 eV too high. These figures are from before hydrogen was tethered to the anions in the melt. The channel's gap, which the barrier for electrons subtracts, is unchecked, as are the density, the permittivity and the bonds.", "properties": {}}, "caveats": ["By our own rule, a cell is partly crystallised if its cations' strongest Bragg peak is over half a perfect crystal's. Glassy ones have 0.15 to 0.4 of it, and some lie between.", "The hybrid's gaps of these glasses can miss those of real films by about 2 eV either way. Silica's is 9.9 eV against a measured 8.9 (Afanas'ev and Stesmans, 2000)."], "quench_ps": 13.8, "partly_crystallised": false, "density_g_cm3": 2.871, "optical_permittivity_zz": 4.128, "gap_ev": {"r2scan": 2.538, "hse06": 3.39, "dielectric_dependent_pbe0": 4.073, "dielectric_dependent_pbe0_with_vibrations": 3.972}, "cations": {"Al": {"anions_around": 4.033, "median_bond_angstrom": 1.892}, "Si": {"anions_around": 3.967, "median_bond_angstrom": 1.742}}, "largest_force_left_ev_angstrom": 0.034, "structure_from_learned_potential": {"lattice_angstrom": [[11.539, 0.0, 0.0], [0.0, 11.539, 0.0], [0.0, 0.0, 11.539]], "sites_fractional": [["Al", 0.6334, 0.6064, 0.3726], ["Al", 0.607, 0.7103, 0.014], ["Si", 0.5184, 0.8207, 0.8247], ["N", 0.1305, 0.5179, 0.1876], ["N", 0.5126, 0.6034, 0.0795], ["Al", 0.976, 0.28, 0.3803], ["Al", 0.9911, 0.2202, 0.7931], ["Al", 0.2436, 0.509, 0.8123], ["N", 0.4924, 0.6812, 0.3531], ["N", 0.5538, 0.7182, 0.7185], ["Si", 0.8862, 0.4485, 0.5596], ["Al", 0.0761, 0.5821, 0.6777], ["Si", 0.5029, 0.3039, 0.7429], ["N", 0.6186, 0.2178, 0.79], ["N", 0.9795, 0.6171, 0.0024], ["N", 0.3748, 0.2267, 0.7695], ["N", 0.7578, 0.7121, 0.3377], ["Si", 0.2171, 0.2098, 0.398], ["Si", 0.0739, 0.0899, 0.2163], ["N", 0.751, 0.7012, 0.0684], ["Al", 0.6377, 0.4125, 0.5377], ["N", 0.0015, 0.3554, 0.5265], ["N", 0.6599, 0.2988, 0.421], ["N", 0.0062, 0.7068, 0.3512], ["N", 0.75, 0.9616, 0.7601], ["Al", 0.6726, 0.8477, 0.3622], ["Si", 0.3881, 0.6842, 0.0329], ["N", 0.1533, 0.8805, 0.9048], ["Si", 0.201, 0.6453, 0.1776], ["Si", 0.5898, 0.1868, 0.489], ["N", 0.2471, 0.9985, 0.7068], ["N", 0.444, 0.7047, 0.8953], ["N", 0.4877, 0.9677, 0.7964], ["Al", 0.1438, 0.7087, 0.4279], ["Si", 0.366, 0.333, 0.2348], ["N", 0.2896, 0.2906, 0.1233], ["Si", 0.1203, 0.3339, 0.6155], ["N", 0.2995, 0.9145, 0.3061], ["N", 0.6796, 0.1725, 0.2176], ["Al", 0.7609, 0.9109, 0.1299], ["Al", 0.9195, 0.282, 0.1089], ["N", 0.6652, 0.4979, 0.2632], ["Si", 0.8884, 0.0941, 0.0034], ["Al", 0.3763, 0.3407, 0.4982], ["N", 0.0172, 0.3921, 0.0558], ["N", 0.9539, 0.3667, 0.8167], ["N", 0.3504, 0.5757, 0.7135], ["Al", 0.745, 0.2328, 0.6916], ["Al", 0.7216, 0.9433, 0.593], ["Al", 0.3934, 0.7806, 0.2797], ["N", 0.0168, 0.8947, 0.7012], ["Al", 0.3602, 0.0596, 0.8043], ["Si", 0.2505, 0.886, 0.1576], ["Al", 0.5831, 0.7102, 0.5677], ["N", 0.2483, 0.0727, 0.4533], ["Al", 0.185, 0.4012, 0.0743], ["N", 0.9999, 0.081, 0.8933], ["N", 0.692, 0.1136, 0.5788], ["Si", 0.9864, 0.8698, 0.555], ["N", 0.6255, 0.8356, 0.9249], ["N", 0.8034, 0.9731, 0.9909], ["N", 0.8112, 0.2219, 0.002], ["N", 0.1219, 0.8613, 0.4925], ["Si", 0.5751, 0.071, 0.2489], ["N", 0.8512, 0.5198, 0.432], ["Al", 0.6231, 0.4556, 0.9292], ["N", 0.2275, 0.2727, 0.5317], ["Al", 0.3828, 0.0643, 0.3405], ["Al", 0.9104, 0.0075, 0.7448], ["N", 0.3519, 0.4953, 0.477], ["Si", 0.8368, 0.6459, 0.9553], ["Al", 0.6164, 0.0584, 0.7834], ["N", 0.9685, 0.1283, 0.1261], ["N", 0.6175, 0.5655, 0.5233], ["N", 0.8831, 0.5634, 0.2015], ["Si", 0.2429, 0.2541, 0.8379], ["N", 0.2552, 0.1223, 0.9245], ["N", 0.511, 0.2992, 0.5836], ["N", 0.8426, 0.7533, 0.8467], ["N", 0.875, 0.9699, 0.5419], ["Si", 0.3868, 0.5705, 0.3545], ["N", 0.1664, 0.64, 0.5615], ["N", 0.7592, 0.5309, 0.8954], ["N", 0.5301, 0.0862, 0.3971], ["N", 0.6422, 0.9353, 0.2353], ["N", 0.863, 0.1732, 0.41], ["Si", 0.2737, 0.5477, 0.5916], ["Al", 0.0384, 0.463, 0.9051], ["N", 0.8594, 0.335, 0.2616], ["N", 0.0659, 0.9763, 0.3049], ["Si", 0.8241, 0.7016, 0.1972], ["Si", 0.4757, 0.6013, 0.7763], ["Si", 0.7567, 0.2384, 0.3269], ["N", 0.1171, 0.6051, 0.8304], ["N", 0.7675, 0.3823, 0.637], ["N", 0.4289, 0.463, 0.2491], ["Si", 0.1784, 0.9527, 0.3968], ["Si", 0.8474, 0.1125, 0.5388], ["N", 0.8818, 0.8351, 0.1866], ["N", 0.916, 0.5505, 0.6705], ["N", 0.5942, 0.3791, 0.0639], ["N", 0.8909, 0.1569, 0.6813], ["N", 0.2093, 0.3826, 0.9077], ["Si", 0.8852, 0.6723, 0.425], ["N", 0.1374, 0.2229, 0.7247], ["Si", 0.7603, 0.8751, 0.8844], ["Si", 0.5567, 0.4848, 0.1633], ["Al", 0.8658, 0.6989, 0.6996], ["Al", 0.018, 0.8315, 0.2515], ["N", 0.5265, 0.4515, 0.8018], ["N", 0.1806, 0.4521, 0.6696], ["Si", 0.1469, 0.9124, 0.7604], ["N", 0.1392, 0.7836, 0.1512], ["N", 0.6325, 0.8478, 0.512], ["Al", 0.1208, 0.7082, 0.9577], ["N", 0.898, 0.7478, 0.5545], ["Al", 0.3188, 0.1373, 0.086], ["Al", 0.8326, 0.4531, 0.7751], ["Si", 0.1391, 0.0237, 0.959], ["Al", 0.2269, 0.1259, 0.6142], ["N", 0.273, 0.6639, 0.3109], ["N", 0.3533, 0.2577, 0.3568], ["N", 0.3771, 0.8096, 0.1189], ["N", 0.1889, 0.0253, 0.1103], ["N", 0.4393, 0.0914, 0.1835], ["Al", 0.6809, 0.2509, 0.0808], ["N", 0.1043, 0.2136, 0.3057], ["Si", 0.8092, 0.4741, 0.2894], ["N", 0.2549, 0.6233, 0.0345], ["Si", 0.999, 0.5258, 0.1229]]}, "structure_after_r2scan": {"lattice_angstrom": [[11.607, 0.192, 0.021], [0.192, 11.3, -0.309], [0.021, -0.309, 11.619]], "sites_fractional": [["Al", 0.6299, 0.6043, 0.3687], ["Al", 0.6184, 0.6903, 0.9904], ["Si", 0.5224, 0.8221, 0.8292], ["N", 0.1309, 0.5218, 0.1769], ["N", 0.5228, 0.5857, 0.0661], ["Al", 0.9761, 0.2818, 0.3843], ["Al", 0.9845, 0.2288, 0.7982], ["Al", 0.2428, 0.5203, 0.8232], ["N", 0.4879, 0.6697, 0.3414], ["N", 0.5468, 0.7198, 0.7158], ["Si", 0.884, 0.4562, 0.5639], ["Al", 0.0761, 0.5796, 0.6829], ["Si", 0.4972, 0.303, 0.7414], ["N", 0.6146, 0.2195, 0.7893], ["N", 0.9754, 0.6146, 0.0065], ["N", 0.3692, 0.2232, 0.7645], ["N", 0.753, 0.7117, 0.3395], ["Si", 0.2141, 0.2111, 0.4036], ["Si", 0.0791, 0.089, 0.2151], ["N", 0.7489, 0.7188, 0.0746], ["Al", 0.6364, 0.417, 0.5398], ["N", 0.0013, 0.3579, 0.5325], ["N", 0.6608, 0.2989, 0.4219], ["N", 0.0036, 0.7056, 0.3495], ["N", 0.7523, 0.9629, 0.7599], ["Al", 0.6667, 0.8546, 0.3608], ["Si", 0.3981, 0.6767, 0.0306], ["N", 0.1547, 0.8778, 0.9011], ["Si", 0.207, 0.6421, 0.1682], ["Si", 0.594, 0.1893, 0.49], ["N", 0.2397, 0.9915, 0.705], ["N", 0.4569, 0.7035, 0.8992], ["N", 0.487, 0.9701, 0.8046], ["Al", 0.1418, 0.6976, 0.4246], ["Si", 0.3864, 0.2935, 0.2257], ["N", 0.2844, 0.2855, 0.1255], ["Si", 0.1188, 0.3368, 0.6213], ["N", 0.3025, 0.919, 0.3008], ["N", 0.6871, 0.1678, 0.2177], ["Al", 0.7534, 0.8956, 0.122], ["Al", 0.9227, 0.2801, 0.1107], ["N", 0.668, 0.4896, 0.2586], ["Si", 0.8924, 0.0885, 0.0037], ["Al", 0.3745, 0.3392, 0.4974], ["N", 0.0173, 0.3849, 0.0548], ["N", 0.9439, 0.3809, 0.82], ["N", 0.343, 0.5873, 0.7188], ["Al", 0.7418, 0.241, 0.6964], ["Al", 0.7295, 0.9467, 0.5924], ["Al", 0.3917, 0.7747, 0.2781], ["N", 0.0147, 0.8749, 0.7005], ["Al", 0.3542, 0.056, 0.8004], ["Si", 0.2519, 0.8837, 0.1546], ["Al", 0.5936, 0.7175, 0.5722], ["N", 0.2446, 0.0711, 0.4587], ["Al", 0.1817, 0.3926, 0.076], ["N", 0.9997, 0.0796, 0.8889], ["N", 0.698, 0.1189, 0.5752], ["Si", 0.9903, 0.8654, 0.5482], ["N", 0.632, 0.8338, 0.9231], ["N", 0.8041, 0.9719, 0.9957], ["N", 0.817, 0.2207, 0.0027], ["N", 0.1254, 0.8595, 0.4863], ["Si", 0.5792, 0.0752, 0.2498], ["N", 0.8538, 0.5191, 0.4318], ["Al", 0.6031, 0.4584, 0.9387], ["N", 0.2284, 0.2757, 0.5377], ["Al", 0.3829, 0.0717, 0.348], ["Al", 0.9118, 0.0094, 0.7396], ["N", 0.3496, 0.4967, 0.4767], ["Si", 0.837, 0.6546, 0.9606], ["Al", 0.6148, 0.0588, 0.792], ["N", 0.9767, 0.1232, 0.1227], ["N", 0.6164, 0.5698, 0.5173], ["N", 0.8786, 0.5598, 0.2004], ["Si", 0.2378, 0.2573, 0.8354], ["N", 0.2492, 0.124, 0.92], ["N", 0.5097, 0.2996, 0.5839], ["N", 0.8517, 0.7563, 0.8536], ["N", 0.8849, 0.9754, 0.5474], ["Si", 0.3861, 0.5586, 0.3494], ["N", 0.1563, 0.6372, 0.5623], ["N", 0.7358, 0.5507, 0.903], ["N", 0.5326, 0.0879, 0.3958], ["N", 0.6324, 0.9314, 0.2298], ["N", 0.8673, 0.1748, 0.4138], ["Si", 0.2707, 0.5511, 0.5954], ["Al", 0.0377, 0.4695, 0.9081], ["N", 0.8639, 0.329, 0.264], ["N", 0.0721, 0.976, 0.3006], ["Si", 0.8217, 0.7038, 0.2029], ["Si", 0.4732, 0.6032, 0.7722], ["Si", 0.7617, 0.2363, 0.3282], ["N", 0.1102, 0.6148, 0.8345], ["N", 0.7645, 0.3923, 0.6399], ["N", 0.4358, 0.4394, 0.2488], ["Si", 0.18, 0.9512, 0.3945], ["Si", 0.8497, 0.1194, 0.5413], ["N", 0.8761, 0.8409, 0.2004], ["N", 0.9152, 0.562, 0.6746], ["N", 0.5892, 0.3618, 0.0586], ["N", 0.8878, 0.1632, 0.6869], ["N", 0.2049, 0.389, 0.9097], ["Si", 0.8829, 0.6729, 0.4228], ["N", 0.1312, 0.2253, 0.7262], ["Si", 0.7626, 0.8784, 0.8833], ["Si", 0.5568, 0.471, 0.1637], ["Al", 0.8966, 0.7251, 0.7049], ["Al", 0.0162, 0.83, 0.2516], ["N", 0.5186, 0.4518, 0.8015], ["N", 0.1852, 0.454, 0.677], ["Si", 0.1475, 0.8987, 0.7565], ["N", 0.1397, 0.782, 0.1426], ["N", 0.6331, 0.8555, 0.5128], ["Al", 0.1209, 0.7165, 0.9648], ["N", 0.8945, 0.7516, 0.5511], ["Al", 0.3149, 0.1353, 0.0759], ["Al", 0.8235, 0.4735, 0.7777], ["Si", 0.1379, 0.0255, 0.9541], ["Al", 0.2263, 0.1246, 0.6166], ["N", 0.271, 0.6595, 0.3062], ["N", 0.3478, 0.2488, 0.3589], ["N", 0.3798, 0.8041, 0.1203], ["N", 0.1954, 0.0226, 0.105], ["N", 0.4446, 0.1285, 0.1845], ["Al", 0.686, 0.2411, 0.0811], ["N", 0.1052, 0.2142, 0.3091], ["Si", 0.8102, 0.4719, 0.2891], ["N", 0.2653, 0.6194, 0.0254], ["Si", 0.9969, 0.5237, 0.1225]]}, "run_times": ["r²SCAN and HSE06 on the channel in our DFT code, 2 runs (3 to 12 atoms): 24 to 45 s each on 16 vCPUs (AMD EPYC, Intel Xeon).", "melt, quench and vibrations of the glass with PET-MAD, 6 runs (130 atoms): 1,259 to 3,785 s each on 4 vCPUs (AMD EPYC, Intel Xeon).", "r²SCAN relaxation of the glass in our DFT code, 5 runs (130 atoms): 117 to 394 s each on 16 vCPUs (AMD EPYC, Intel Xeon).", "levels of the glass in our DFT code, once with HSE06 and twice with dielectric-dependent PBE0, 5 runs (130 atoms): 137 to 277 s each on 16 vCPUs (AMD EPYC, Intel Xeon).", "r²SCAN relaxation of the glass in our DFT code, with no result: 255 s on 16 vCPUs (Intel Xeon).", "melt and quench of the film with PET-MAD, 16 runs (171 atoms): 2,177 to 3,302 s each on 4 vCPUs (AMD EPYC).", "relaxation of the sheet on the film with PET-MAD and D3, 16 runs (207 atoms): 359 to 943 s each on 4 vCPUs (AMD EPYC).", "r²SCAN+rVV10 relaxation of the stack in our DFT code, 16 runs (207 atoms): 64 to 144 s each on 16 vCPUs (AMD EPYC, Intel Xeon)."]}